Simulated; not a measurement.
{"material": "amorphous SiO₂/largely crystalline HfO₂ with an oxide layer of 75% Mg and 25% Ba", "family": "dipole layers between amorphous silica and largely crystalline hafnia", "design": {"dopant": "Mg", "codopant": "Ba", "share": 25}, "added_cations_1e14_per_cm2": {"Ba": 1.81, "Mg": 5.44}, "method": "Learned potentials made this structure. NEP89 quenched the two films, and PET-MAD relaxed them, and then, with every mass set to 25 u, melted the middle of the stack at 5000 K, held it at 3200 K for 4.5 ps, cooled it to 1400 K in 9 ps and then to 100 K, and relaxed it. r²SCAN at 500 eV (PAW, Γ point, dipole correction) then relaxed it for up to 12 steps, towards 0.12 eV/Å. Atoms tagged 0 stayed where the potentials put them, and those tagged 2 moved as one body. The undoped stacks' and crystalline oxides' values were calculated beforehand in the DFT code, with the same PAW files. A threshold shift is the vacuum step of a blank, which is the same stack with a layer of HfO₂, less this stack's.", "check_against_measurements": "This method missed its check: for six elements, differences between mean shifts were 0.32 V off, where 0.25 was allowed and predicting no change gives 0.44. That supports a large change's direction, and not its size. The other quantities are unchecked. No measured shift was compared for Ba.", "limits": "There is no silicon channel, gate metal or fixed charge, and the layer was put at the interface by hand. The potentials have no explicit long-range electrostatics. PET-MAD's energies favour large dipoles more than r²SCAN's do, so it probably exaggerates differences between layers. The slab's free faces can set its gap. The melt's height is fixed by an assumed volume for each oxide, which the added thickness mostly repeats.", "note": "This is one small glass. Its step scatters from glass to glass by 0.6 to 1.2 V, depending on the layer, so only the mean of many is a prediction. A state's shares are as the DFT code divides it among the atoms, and another division would give other shares.", "zero_of_the_shifts": "The blank only adds HfO₂ to HfO₂, which should shift nothing, yet its vacuum step lies 0.26 ± 0.05 V from that of the stack with no layer, for an unknown cause. So the zero of these shifts is unsure by about that much, and those from the blank were mostly more negative than the measured ones.", "threshold_shift_of_all_cells_V": {"mean": -0.705, "standard_error": 0.079, "cells": 128, "mean_from_the_stack_with_no_layer": -0.441}, "r2SCAN": {"vacuum_step_hafnia_less_silica_eV": 0.652, "slab_gap_eV": 3.605, "highest_filled_state_shares": {"O": 0.95, "Si": 0.0, "Hf": 0.04, "Mg": 0.0, "Ba": 0.0}, "lowest_empty_state_shares": {"O": 0.66, "Si": 0.31, "Hf": 0.0, "Mg": 0.0, "Ba": 0.03}, "threshold_shift_V": -2.07, "largest_force_left_eV_per_angstrom": 0.082, "dopants": {"Ba": {"effective_coordination_number": 4.11, "oxygen_bond_angstrom": 2.653, "share_of_its_oxygens_on_Si": 1.0, "share_of_its_oxygens_on_Hf": 0.0}, "Mg": {"effective_coordination_number": 4.31, "oxygen_bond_angstrom": 2.012, "share_of_its_oxygens_on_Si": 0.71, "share_of_its_oxygens_on_Hf": 0.57}}, "Si_O_Si_bridges": 40, "oxygens_on_one_Si": 17, "O_O_bonds": 0}, "structure_from_the_learned_potentials": {"cell_angstrom": [10.5, 10.5, 29.0], "elements": "O O O O O O Si O O O O O Si Si O O Si O O Si O O Si Si O O O Si O Si Si O O O O O Si O O O Si O O Si Si Si O Si Si Si Si Si O O Si Si O O O O O Si O O Si O O O O O O O Hf O Hf Hf O Hf Hf Hf O Hf O O O O O O O Hf Hf O Hf Hf O O O O Hf O O O Hf O O O O Hf O O O O O Hf O O O Hf Hf Hf O Hf O O O Hf Hf O O O O O O O O O O Hf Hf O O O Hf O O Mg Mg Mg O Mg Ba Ba Mg O O Mg O O O O", "tags": "1101110100001111010000111111010101100110101000101111100111111001100000012111212122221221212121112122112121121112211121111222212211221222212111221111111111111111", "positions_angstrom": [[7.959, 8.093, 14.028], [1.897, 7.704, 12.322], [5.738, 10.232, 6.595], [2.551, 5.889, 14.184], [4.351, 4.011, 13.243], [4.091, 0.042, 11.106], [6.43, 6.566, 7.824], [10.187, 9.224, 14.321], [1.25, 0.537, 7.708], [0.655, 1.933, 5.588], [3.642, 8.702, 7.034], [6.142, 5.999, 9.345], [6.435, 3.295, 16.087], [5.154, 6.898, 10.348], [10.046, 1.383, 9.399], [6.023, 9.715, 13.19], [0.728, 7.141, 8.225], [2.2, 1.625, 9.846], [9.621, 7.134, 5.678], [8.644, 1.46, 8.563], [10.139, 5.967, 7.982], [3.02, 0.403, 5.916], [5.254, 4.58, 12.069], [7.853, 4.062, 13.323], [7.509, 0.077, 15.058], [6.229, 1.203, 11.701], [0.286, 6.951, 14.572], [9.383, 7.852, 15.095], [0.461, 9.756, 5.483], [1.846, 7.303, 13.97], [0.999, 1.764, 8.745], [4.473, 5.807, 11.353], [2.16, 6.698, 7.572], [0.824, 7.265, 9.86], [5.711, 3.552, 10.892], [4.944, 6.432, 7.109], [1.363, 0.512, 6.092], [7.635, 2.295, 9.557], [7.259, 3.359, 14.655], [7.773, 0.113, 8.337], [3.134, 0.226, 9.84], [8.379, 9.39, 6.166], [9.481, 1.473, 15.977], [7.14, 9.61, 7.223], [4.124, 10.233, 6.973], [3.674, 7.267, 7.744], [4.102, 0.728, 13.615], [10.28, 2.947, 6.573], [10.208, 10.014, 12.892], [7.59, 9.717, 13.724], [1.287, 8.383, 10.971], [6.927, 2.475, 11.005], [8.805, 6.366, 15.874], [0.056, 8.493, 7.629], [9.87, 8.713, 6.176], [5.066, 0.3, 12.364], [10.401, 9.023, 11.554], [0.9, 0.577, 12.964], [6.671, 5.13, 12.757], [8.614, 10.34, 12.628], [8.02, 3.013, 12.074], [9.252, 5.818, 6.626], [8.962, 2.128, 7.111], [6.081, 7.929, 11.078], [0.462, 2.083, 16.088], [9.746, 4.379, 5.982], [3.961, 7.389, 9.339], [6.796, 8.162, 7.887], [7.65, 5.815, 7.031], [4.055, 0.388, 8.466], [0.745, 3.134, 7.888], [2.112, 9.47, 10.073], [5.209, 6.74, 21.987], [7.463, 3.642, 17.312], [5.096, 0.522, 17.966], [8.838, 5.894, 18.033], [5.208, 2.856, 23.46], [6.833, 8.164, 19.459], [3.458, 4.152, 23.09], [1.749, 0.557, 18.208], [1.709, 2.857, 23.463], [6.96, 9.403, 23.088], [10.459, 0.373, 21.702], [6.958, 2.902, 21.506], [8.317, 9.399, 18.957], [5.211, 8.108, 23.458], [5.208, 0.048, 23.512], [0.616, 2.31, 17.715], [3.457, 2.901, 21.505], [1.638, 5.785, 18.344], [3.459, 9.403, 23.088], [3.258, 7.139, 17.786], [6.956, 4.152, 23.09], [10.417, 3.206, 19.4], [5.27, 9.478, 19.352], [3.472, 1.788, 17.99], [3.459, 0.374, 21.698], [8.67, 4.357, 19.411], [8.707, 6.738, 21.988], [10.462, 8.153, 21.502], [1.841, 6.979, 19.929], [8.853, 1.851, 19.867], [10.459, 9.4, 23.089], [1.671, 1.734, 19.897], [3.46, 5.625, 21.701], [10.414, 10.186, 17.921], [5.25, 1.769, 19.816], [1.708, 6.738, 21.986], [3.282, 9.761, 17.737], [6.889, 6.828, 17.863], [0.004, 7.211, 18.049], [8.709, 8.107, 23.459], [8.708, 0.049, 23.517], [7.119, 2.834, 19.251], [3.234, 4.633, 17.829], [10.496, 4.768, 17.611], [10.46, 2.9, 21.508], [8.572, 0.082, 17.044], [10.236, 8.67, 19.364], [3.555, 3.216, 19.364], [8.675, 7.032, 19.842], [5.21, 1.489, 21.988], [3.46, 8.152, 21.503], [1.708, 5.298, 23.513], [5.208, 5.298, 23.515], [4.952, 5.775, 17.761], [1.709, 1.488, 21.99], [8.71, 2.858, 23.463], [5.351, 4.491, 16.143], [5.403, 4.203, 19.088], [8.705, 5.298, 23.516], [6.957, 5.624, 21.7], [1.64, 4.306, 19.721], [6.962, 8.153, 21.502], [1.708, 8.107, 23.457], [6.961, 0.376, 21.7], [1.71, 0.048, 23.516], [3.378, 8.412, 19.41], [10.458, 4.152, 23.092], [1.635, 9.511, 19.638], [5.059, 6.935, 19.773], [8.693, 8.681, 16.359], [8.711, 1.49, 21.991], [10.456, 5.625, 21.702], [9.223, 4.854, 13.431], [3.829, 8.411, 16.281], [5.563, 0.427, 15.03], [10.131, 5.044, 15.173], [7.09, 1.063, 18.076], [4.357, 5.406, 14.725], [1.896, 3.256, 12.994], [8.306, 6.975, 11.491], [6.773, 7.804, 16.045], [1.644, 0.954, 15.92], [0.675, 3.38, 15.162], [2.219, 10.472, 14.343], [5.588, 1.915, 16.218], [5.027, 6.904, 15.867], [5.508, 9.576, 16.466], [2.542, 8.56, 14.745]]}, "structure_after_r2SCAN": {"cell_angstrom": [10.5, 10.5, 29.0], "elements": "O O O O O O Si O O O O O Si Si O O Si O O Si O O Si Si O O O Si O Si Si O O O O O Si O O O Si O O Si Si Si O Si Si Si Si Si O O Si Si O O O O O Si O O Si O O O O O O O Hf O Hf Hf O Hf Hf Hf O Hf O O O O O O O Hf Hf O Hf Hf O O O O Hf O O O Hf O O O O Hf O O O O O Hf O O O Hf Hf Hf O Hf O O O Hf Hf O O O O O O O O O O Hf Hf O O O Hf O O Mg Mg Mg O Mg Ba Ba Mg O O Mg O O O O", "tags": "1101110100001111010000111111010101100110101000101111100111111001100000012111212122221221212121112122112121121112211121111222212211221222212111221111111111111111", "positions_angstrom": [[8.205, 8.525, 13.785], [2.103, 7.894, 12.161], [5.738, 10.232, 6.595], [2.756, 6.249, 14.111], [4.666, 4.286, 13.305], [4.115, 0.108, 11.083], [6.43, 6.566, 7.824], [10.406, 9.686, 14.111], [1.25, 0.537, 7.708], [0.655, 1.933, 5.588], [3.642, 8.702, 7.034], [6.142, 5.999, 9.345], [6.754, 3.817, 15.858], [5.218, 7.017, 10.311], [10.048, 1.362, 9.393], [6.216, 9.961, 12.994], [0.728, 7.141, 8.225], [2.23, 1.688, 9.802], [9.621, 7.134, 5.678], [8.644, 1.46, 8.563], [10.139, 5.967, 7.982], [3.02, 0.403, 5.916], [5.459, 4.816, 12.044], [8.124, 4.402, 13.062], [7.749, 0.564, 14.728], [6.3, 1.377, 11.466], [0.5, 7.398, 14.367], [9.605, 8.312, 14.871], [0.461, 9.756, 5.483], [2.072, 7.656, 13.824], [0.999, 1.764, 8.745], [4.569, 6.01, 11.408], [2.16, 6.698, 7.572], [0.838, 7.316, 9.845], [5.784, 3.75, 10.856], [4.944, 6.432, 7.109], [1.363, 0.512, 6.092], [7.669, 2.431, 9.433], [7.589, 3.79, 14.441], [7.773, 0.113, 8.337], [3.162, 0.296, 9.823], [8.379, 9.39, 6.166], [9.698, 1.963, 15.669], [7.14, 9.61, 7.223], [4.124, 10.233, 6.973], [3.674, 7.267, 7.744], [4.304, 1.05, 13.468], [10.28, 2.947, 6.573], [10.398, 10.374, 12.638], [7.797, 10.126, 13.456], [1.379, 8.493, 10.863], [7.014, 2.688, 10.892], [9.003, 6.838, 15.588], [0.056, 8.493, 7.629], [9.87, 8.713, 6.176], [5.187, 0.492, 12.224], [10.543, 9.217, 11.428], [1.12, 0.902, 12.612], [6.922, 5.436, 12.5], [8.811, 10.711, 12.323], [8.157, 3.24, 11.896], [9.252, 5.818, 6.626], [8.962, 2.128, 7.111], [6.146, 8.137, 10.873], [0.668, 2.58, 15.78], [9.746, 4.379, 5.982], [3.961, 7.389, 9.339], [6.796, 8.162, 7.887], [7.65, 5.815, 7.031], [4.055, 0.388, 8.466], [0.745, 3.134, 7.888], [2.178, 9.518, 9.899], [5.493, 7.368, 21.667], [7.816, 4.134, 17.051], [5.367, 1.113, 17.708], [9.115, 6.48, 17.746], [5.492, 3.484, 23.14], [7.119, 8.774, 19.153], [3.742, 4.78, 22.77], [2.017, 1.143, 17.897], [1.993, 3.485, 23.143], [7.244, 10.031, 22.768], [10.743, 1.001, 21.382], [7.242, 3.53, 21.186], [8.615, 9.999, 18.683], [5.495, 8.736, 23.138], [5.492, 0.676, 23.192], [0.853, 2.865, 17.386], [3.741, 3.529, 21.185], [1.917, 6.378, 18.011], [3.743, 10.031, 22.768], [3.538, 7.732, 17.503], [7.24, 4.78, 22.77], [10.694, 3.805, 19.078], [5.535, 10.065, 19.078], [3.736, 2.377, 17.672], [3.743, 1.002, 21.378], [8.968, 4.971, 19.12], [8.991, 7.366, 21.668], [10.746, 8.781, 21.182], [2.076, 7.607, 19.594], [9.153, 2.452, 19.542], [10.743, 10.028, 22.769], [1.963, 2.362, 19.565], [3.744, 6.253, 21.381], [10.698, 10.723, 17.584], [5.52, 2.362, 19.497], [1.992, 7.366, 21.666], [3.557, 10.354, 17.413], [7.17, 7.401, 17.582], [0.284, 7.796, 17.699], [8.993, 8.735, 23.139], [8.992, 0.677, 23.197], [7.407, 3.405, 18.964], [3.526, 5.222, 17.507], [10.772, 5.352, 17.264], [10.744, 3.528, 21.188], [8.823, 0.587, 16.778], [10.549, 9.234, 19.049], [3.805, 3.803, 19.043], [8.97, 7.645, 19.524], [5.494, 2.117, 21.667], [3.744, 8.78, 21.183], [1.992, 5.926, 23.193], [5.492, 5.926, 23.195], [5.246, 6.367, 17.532], [1.993, 2.116, 21.67], [8.994, 3.486, 23.143], [5.75, 5.067, 15.937], [5.687, 4.781, 18.797], [8.989, 5.926, 23.196], [7.241, 6.252, 21.38], [1.912, 4.923, 19.386], [7.246, 8.781, 21.182], [1.992, 8.735, 23.137], [7.245, 1.004, 21.38], [1.994, 0.676, 23.195], [3.644, 9.02, 19.103], [10.742, 4.78, 22.772], [1.922, 10.137, 19.336], [5.344, 7.532, 19.458], [8.916, 9.167, 16.113], [8.995, 2.118, 21.671], [10.74, 6.253, 21.382], [9.467, 5.246, 13.086], [4.109, 8.964, 16.001], [5.837, 0.963, 14.814], [10.326, 5.5, 14.92], [7.362, 1.612, 17.803], [4.577, 5.851, 14.612], [2.223, 3.629, 12.829], [8.453, 7.337, 11.353], [6.996, 8.333, 15.771], [1.87, 1.484, 15.582], [0.857, 3.858, 14.83], [2.366, 10.851, 14.097], [5.856, 2.469, 15.965], [5.264, 7.438, 15.589], [5.828, 10.096, 16.238], [2.759, 8.963, 14.5]]}, "run_times": ["melt and quench of 2 cells with the learned potential PET-MAD, 64 runs (160 atoms): 1,922 to 4,741 s each on 4 vCPUs (AMD EPYC, Intel Xeon).", "r²SCAN relaxation, 128 runs (160 atoms): 96 to 1,049 s each on 16 vCPUs (AMD EPYC, Intel Xeon).", "HSE06 single point, 4 runs (160 atoms): 416 to 700 s each on 16 vCPUs (AMD EPYC, Intel Xeon)."]}